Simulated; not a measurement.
{"formula": "Cr2C", "space_group": "P-31m", "property": "magnetic ordering temperature, exchange couplings and magnons", "method": {"name": "r²SCAN linear response, with a classical Monte Carlo", "program": "The DFT code and UppASD 6.0.2"}, "notes": ["The spins are turned slightly, with all the electrons free to relax, and the energy is mapped on E = −Σ J e·e over pairs of unit vectors, so a positive J favours parallel spins.", "The response is on a k-mesh of 1,000 points, with 102 empty bands and a smearing of 0.1 eV.", "The model leaves out anisotropy, which can hold a collinear order against a small gain.", "The Curie–Weiss temperature is much rougher than an ordering temperature, and can have the wrong sign where couplings compete.", "A coupling's neighbours are the number of such pairs that an atom of its first site has, on average.", "The remaining notes are on the crystal's structure and ground state.", "r²SCAN puts the magnetic metals Cr, Fe and Co too low in energy beside many of their compounds, so one that has been made can seem unstable, most of all where that element is among its competing phases.", "r²SCAN can give a metal moments that are too large, or that the real one lacks, and can choose the wrong order."], "caution": "Some of these results are doubtful; see the notes after them.", "values": {"neel_temperature_K": null, "mean_field_temperature_K": null, "curie_weiss_temperature_K": -1490, "model_keeps_the_order": false, "magnon_bandwidth_meV": null, "mean_spins_with_what_they_induce_μB": {"Cr": 1.9}, "chief_couplings": [{"pair": "Cr–Cr", "distance_Å": 2.58, "neighbours": 1, "spins": "opposed", "J_meV": -170.7}, {"pair": "Cr–Cr", "distance_Å": 2.72, "neighbours": 1.33, "spins": "parallel", "J_meV": 17.4}, {"pair": "Cr–Cr", "distance_Å": 2.72, "neighbours": 0.667, "spins": "opposed", "J_meV": -4.2}, {"pair": "Cr–Cr", "distance_Å": 2.77, "neighbours": 2.67, "spins": "opposed", "J_meV": -25.3}, {"pair": "Cr–Cr", "distance_Å": 2.77, "neighbours": 1.33, "spins": "parallel", "J_meV": 10.5}, {"pair": "Cr–Cr", "distance_Å": 2.8, "neighbours": 0.667, "spins": "opposed", "J_meV": -28.6}, {"pair": "Cr–Cr", "distance_Å": 2.8, "neighbours": 0.333, "spins": "opposed", "J_meV": -17.4}, {"pair": "Cr–Cr", "distance_Å": 2.93, "neighbours": 1.33, "spins": "parallel", "J_meV": 24.3}, {"pair": "Cr–Cr", "distance_Å": 2.93, "neighbours": 0.667, "spins": "opposed", "J_meV": 9.0}, {"pair": "Cr–Cr", "distance_Å": 2.97, "neighbours": 2, "spins": "67% opposed", "J_meV": -17.8}, {"pair": "Cr–Cr", "distance_Å": 3.99, "neighbours": 0.667, "spins": "opposed", "J_meV": -22.4}, {"pair": "Cr–Cr", "distance_Å": 3.99, "neighbours": 1.33, "spins": "parallel", "J_meV": -12.3}, {"pair": "Cr–Cr", "distance_Å": 4.03, "neighbours": 1, "spins": "opposed", "J_meV": -38.9}]}, "structure": {"cell": {"a": 4.916, "c": 4.487}, "sites": [["Cr", "6k", 0.3491, 0, 0.2347], ["C", "1a", 0, 0, 0], ["C", "2d", "1/3", "2/3", 0.5]], "relaxed_in": "r²SCAN", "starting_structure": "a calculated one from the Alexandria database"}, "ground_state": {"method": "r²SCAN", "program": "dft", "energy_above_hull_meV_per_atom": 21, "magnetic_order": "antiferromagnetic"}, "notes_on_the_results": {"notes": ["With all its spins parallel, the crystal lies 104 meV per spin above this order in r²SCAN, which is far less than in the model. So its spins don't follow the model, and none of these values can be relied on.", "In this calculation it is a metal.", "All of one atom's couplings add up to: Cr +352 meV. In such a sum each counts as positive where it favours this order. The model fades them out between 7 and 14 Å, and each sum is of the faded ones, though the chief couplings are given whole. Pairs that the crystal's symmetry relates have different couplings in this order, which no Heisenberg model on a rigid lattice would give. One cause may be that the order strains the cell, so that the pairs' lengths differ from those listed by up to 0.05 Å. The couplings are therefore averaged for all but the magnons, and then add up to: Cr +248 meV. In the model, parallel spins lie 316 meV per spin above this order, with the structure held.", "Cooled in UppASD, the model ends in a spiral or canted state, 8.4 meV per spin below this order. That gain is 6.3% of the cooled state's energy. In that state the Cr–Cr pairs at 2.77 Å that are parallel in this order have a mean cosine of −0.50, and the Cr–Cr pairs at 2.93 Å that are opposed in this order have a mean cosine of +0.50.", "In a classical Monte Carlo (UppASD) the cooled state orders at 290 K, against 1030 K in mean field. Since that state isn't the collinear order that was calculated, neither of its temperatures is given as a value. Couplings from small turns may not hold so far from the calculated order, so they suggest only that turning some spins would lower it.", "The remaining notes are on the crystal's structure and ground state.", "Another structure of this formula, one built by analogy with a form of V₂C, in space group Pbcn, lies 16 meV per atom below the crystal.", "A non-collinear magnetic order, of which none was calculated, is likely to be lower.", "In its magnetic order, a distortion strains the crystal by up to 1.2% and shifts atoms by up to 0.02 Å, which is averaged out in the structure that is given."]}, "run_times": {"this_property": ["r²SCAN single point (9 atoms, 144 k-points, spin-polarised, light settings): 13 s on 4 vCPUs (AMD EPYC).", "r²SCAN single point with exchange couplings (9 atoms, 1,000 k-points, spin-polarised): 1.7 h on 16 vCPUs (AMD EPYC).", "UppASD, classical Heisenberg Monte Carlo temperature scan with the model's ground state and spin waves (6 spins and 2,239 couplings per cell, supercells of some thousands of spins): 83 s on 16 vCPUs (AMD EPYC).", "Together these used 28 vCPU-hours."]}}